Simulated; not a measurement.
{"material": "amorphous SiO₂/largely crystalline HfO₂ with an oxide layer of 50% Gd and 50% Sm", "family": "dipole layers between amorphous silica and largely crystalline hafnia", "design": {"dopant": "Sm", "codopant": "Gd", "share": 50}, "added_cations_1e14_per_cm2": {"Gd": 3.63, "Sm": 3.63}, "method": "Learned potentials made this structure. NEP89 quenched the two films, and PET-MAD relaxed them, and then, with every mass set to 25 u, melted the middle of the stack at 5000 K, held it at 3200 K for 4.5 ps, cooled it to 1400 K in 9 ps and then to 100 K, and relaxed it. r²SCAN in VASP at 420 eV (PAW, Γ point, dipole correction) then relaxed it for up to 12 steps, towards 0.12 eV/Å. Atoms tagged 0 stayed where the potentials put them, and those tagged 2 moved as one body. A threshold shift is the vacuum step of a blank, which is the same stack with a layer of HfO₂, less this stack's. The learned potential is poor for open 4f shells, so it melted Y in place of Gd, and only the DFT relaxation tells the two apart. There Gd is trivalent, with its 4f electrons held in the core, so their levels are left out of the gap. The learned potential is poor for open 4f shells, so it melted Y in place of Sm, and only the DFT relaxation tells the two apart. There Sm is trivalent, with its 4f electrons held in the core, so their levels are left out of the gap. Our DFT code has no PAW file of Eu, Gd or Yb with 4f in the core, so VASP calculated these cells. The undoped ones are our DFT code's.", "check_against_measurements": "This method missed its check: for six elements, differences between mean shifts were 0.32 V off, where 0.25 was allowed and predicting no change gives 0.44. That supports a large change's direction, and not its size. The other quantities are unchecked. Measured with Gd alone, in other stacks: about −0.35 V from a cap of unknown dose, though +0.11 V without the gate's silicon overlayer (Caraveo-Frescas et al., Applied Physics Letters, 2012). No measured shift was compared for Sm.", "limits": "There is no silicon channel, gate metal or fixed charge, and the layer was put at the interface by hand. The potentials have no explicit long-range electrostatics. PET-MAD's energies favour large dipoles more than r²SCAN's do, so it probably exaggerates differences between layers. The slab's free faces can set its gap. The melt's height is fixed by an assumed volume for each oxide, which the added thickness mostly repeats.", "note": "This is one small glass. Its step scatters from glass to glass by 0.6 to 1.2 V, depending on the layer, so only the mean of many is a prediction. A state's shares are of its weight inside VASP's PAW spheres, and another division would give other shares.", "caution": "Some of these results are doubtful; see the notes after them.", "zero_of_the_shifts": "The blank only adds HfO₂ to HfO₂, which should shift nothing, yet its vacuum step lies 0.26 ± 0.05 V from that of the stack with no layer, for an unknown cause. So the zero of these shifts is unsure by about that much, and those from the blank were mostly more negative than the measured ones.", "threshold_shift_of_all_cells_V": {"mean": -0.564, "standard_error": 0.083, "cells": 127, "mean_from_the_stack_with_no_layer": -0.296}, "r2SCAN": {"vacuum_step_hafnia_less_silica_eV": -1.495, "slab_gap_eV": 4.211, "highest_filled_state_shares": {"Si": 0.01, "O": 0.96, "Hf": 0.0, "Sm": 0.03, "Gd": 0.0}, "lowest_empty_state_shares": {"Si": 0.0, "O": 0.14, "Hf": 0.86, "Sm": 0.0, "Gd": 0.0}, "threshold_shift_V": -0.337, "largest_force_left_eV_per_angstrom": 0.174, "dopants": {"Gd": {"effective_coordination_number": 4.55, "oxygen_bond_angstrom": 2.249, "share_of_its_oxygens_on_Si": 0.7, "share_of_its_oxygens_on_Hf": 0.4}, "Sm": {"effective_coordination_number": 5.22, "oxygen_bond_angstrom": 2.355, "share_of_its_oxygens_on_Si": 0.62, "share_of_its_oxygens_on_Hf": 0.38}}, "Si_O_Si_bridges": 35, "oxygens_on_one_Si": 26, "O_O_bonds": 0}, "structure_from_the_learned_potentials": {"cell_angstrom": [10.5, 10.5, 30.0], "elements": "Si O O O O Si O Si O O O O O O O O Si O O O O Si Si O Si Si Si Si O O O O O O O O O Si O O O Si Si O O O Si O Si Si Si Si O O Si O O O O O O O Si Si O O Si Si O Si O O Hf O O O Hf O O Hf O Hf Hf Hf O O O Hf Hf Hf O O O O O O O O O O O Hf O Hf Hf O O O Hf Hf O Hf O Hf O O O O O Hf Hf O O O O O Hf O O O O Hf Hf O Hf O O O O O O O Hf Hf Sm O O O O Gd Gd O Gd O O Sm Gd O Sm O O O Sm O", "tags": "11111001100110100000000001110111011111111100100110011011011010110000000121211111112121121212121212212222112111111121222221222111221221112222122211111111111111111111", "positions_angstrom": [[8.48, 10.11, 12.052], [5.76, 3.641, 11.283], [7.697, 9.269, 16.432], [3.365, 5.921, 11.62], [4.296, 0.068, 10.746], [8.188, 0.898, 7.088], [1.486, 5.811, 5.439], [4.894, 3.243, 12.634], [1.574, 7.768, 11.976], [5.612, 6.841, 7.436], [10.018, 4.666, 8.698], [8.103, 3.212, 10.032], [3.801, 5.109, 18.609], [2.063, 1.444, 8.059], [8.654, 8.982, 10.753], [3.98, 1.221, 6.11], [5.26, 0.381, 6.681], [0.76, 6.857, 7.754], [5.217, 0.581, 8.282], [10.128, 4.132, 6.192], [8.543, 2.496, 7.415], [6.962, 6.324, 8.234], [1.515, 7.2, 6.348], [6.756, 0.891, 6.276], [4.861, 9.972, 9.39], [1.762, 6.182, 11.562], [9.26, 2.136, 10.49], [10.331, 0.752, 17.618], [9.312, 0.175, 6.114], [4.634, 4.662, 13.444], [8.029, 5.018, 11.903], [0.925, 5.304, 12.583], [3.102, 7.544, 6.562], [8.777, 6.977, 13.786], [3.624, 2.255, 12.38], [9.684, 9.992, 13.097], [6.267, 9.301, 9.942], [1.215, 2.58, 15.592], [1.436, 0.249, 10.43], [10.134, 1.618, 9.239], [6.719, 5.555, 9.69], [4.818, 5.185, 17.313], [1.259, 4.335, 6.153], [4.125, 8.691, 8.697], [1.405, 5.864, 10.034], [7.865, 5.227, 7.369], [2.407, 1.551, 6.429], [1.271, 8.398, 14.616], [2.245, 8.372, 13.321], [0.943, 5.465, 8.576], [9.067, 4.085, 7.448], [7.75, 9.164, 9.365], [7.068, 9.628, 12.711], [0.387, 9.993, 7.978], [8.306, 6.065, 15.078], [0.217, 2.119, 16.838], [1.448, 0.438, 5.733], [8.338, 0.994, 11.234], [5.831, 2.281, 13.587], [7.754, 7.709, 8.667], [10.304, 2.635, 11.615], [8.077, 10.421, 8.433], [7.14, 4.317, 10.737], [4.294, 6.185, 12.913], [0.643, 8.482, 5.796], [5.111, 9.277, 6.357], [0.287, 9.986, 6.355], [4.492, 8.036, 7.24], [2.027, 2.975, 5.695], [0.948, 0.635, 8.98], [1.867, 4.512, 7.656], [0.648, 2.239, 14.108], [8.455, 9.752, 23.022], [0.962, 4.205, 15.691], [4.575, 9.745, 24.508], [3.424, 8.042, 18.839], [7.714, 9.615, 18.502], [1.357, 6.729, 17.383], [0.738, 0.578, 19.002], [2.091, 6.523, 19.34], [8.614, 6.004, 20.833], [0.112, 5.174, 17.201], [0.621, 0.991, 24.119], [9.772, 1.264, 20.434], [7.34, 1.003, 22.739], [1.188, 4.684, 18.875], [9.422, 6.52, 16.177], [5.872, 0.998, 24.133], [7.342, 4.578, 19.623], [3.212, 6.236, 23.028], [0.622, 2.634, 20.683], [1.766, 9.738, 24.547], [10.304, 10.015, 16.656], [4.575, 6.24, 24.51], [3.4, 6.224, 20.922], [1.767, 6.236, 24.547], [3.912, 0.909, 18.694], [7.02, 6.252, 24.561], [1.77, 2.737, 24.546], [9.006, 9.788, 20.834], [4.625, 4.496, 22.545], [0.623, 7.989, 24.124], [4.621, 0.993, 22.547], [0.622, 4.489, 24.123], [4.399, 4.434, 20.448], [3.618, 9.908, 20.84], [4.578, 2.748, 24.502], [6.337, 10.272, 19.976], [4.033, 0.754, 16.661], [9.795, 7.824, 20.455], [5.965, 5.824, 20.329], [2.423, 9.836, 19.155], [0.655, 6.242, 20.758], [10.317, 4.412, 20.418], [9.868, 1.003, 22.535], [3.524, 2.692, 20.936], [9.872, 7.997, 22.54], [4.625, 7.988, 22.55], [9.825, 9.752, 24.493], [5.872, 4.498, 24.135], [8.458, 6.252, 23.028], [4.638, 9.447, 15.682], [7.343, 8.0, 22.742], [7.021, 2.75, 24.555], [7.018, 9.75, 24.552], [6.11, 8.338, 18.282], [4.942, 1.161, 20.404], [8.775, 8.047, 18.81], [2.094, 0.988, 22.731], [9.826, 6.247, 24.501], [8.565, 2.946, 20.765], [8.456, 2.753, 23.024], [3.211, 9.739, 23.03], [9.16, 4.575, 18.618], [6.039, 8.149, 16.324], [3.382, 7.226, 13.88], [9.87, 4.5, 22.539], [2.098, 7.987, 22.738], [7.342, 4.505, 22.744], [2.094, 4.488, 22.733], [1.06, 8.426, 19.703], [9.828, 2.748, 24.495], [5.874, 7.996, 24.137], [3.21, 2.74, 23.025], [5.104, 7.977, 20.26], [2.681, 1.925, 15.781], [8.889, 0.933, 18.457], [5.843, 1.462, 16.51], [6.386, 4.824, 17.797], [2.764, 7.953, 16.261], [6.336, 3.278, 15.581], [5.93, 3.079, 20.02], [7.563, 7.211, 11.999], [2.519, 9.885, 17.171], [2.9, 9.855, 13.122], [9.951, 4.039, 13.246], [9.622, 8.843, 15.048], [6.818, 6.55, 15.404], [1.642, 1.188, 12.313], [4.556, 6.691, 16.703], [8.354, 4.443, 14.884], [4.524, 4.096, 16.199], [5.005, 0.176, 12.707], [5.61, 7.001, 12.575]]}, "structure_after_r2SCAN": {"cell_angstrom": [10.5, 10.5, 30.0], "elements": "Si O O O O Si O Si O O O O O O O O Si O O O O Si Si O Si Si Si Si O O O O O O O O O Si O O O Si Si O O O Si O Si Si Si Si O O Si O O O O O O O Si Si O O Si Si O Si O O Hf O O O Hf O O Hf O Hf Hf Hf O O O Hf Hf Hf O O O O O O O O O O O Hf O Hf Hf O O O Hf Hf O Hf O Hf O O O O O Hf Hf O O O O O Hf O O O O Hf Hf O Hf O O O O O O O Hf Hf Sm O O O O Gd Gd O Gd O O Sm Gd O Sm O O O Sm O", "tags": "11111001100110100000000001110111011111111100100110011011011010110000000121211111112121121212121212212222112111111121222221222111221221112222122211111111111111111111", "positions_angstrom": [[8.653, 10.15, 12.006], [5.748, 3.638, 11.22], [7.821, 9.693, 16.268], [3.525, 5.959, 11.539], [4.295, 0.076, 10.744], [8.188, 0.898, 7.088], [1.486, 5.811, 5.439], [4.928, 3.284, 12.6], [1.663, 7.762, 11.888], [5.612, 6.841, 7.436], [10.018, 4.666, 8.698], [8.091, 3.226, 9.979], [3.993, 5.573, 18.549], [2.063, 1.444, 8.059], [8.727, 9.012, 10.716], [3.98, 1.221, 6.11], [5.26, 0.381, 6.681], [0.76, 6.857, 7.754], [5.217, 0.581, 8.282], [10.128, 4.132, 6.192], [8.543, 2.496, 7.415], [6.962, 6.324, 8.234], [1.515, 7.2, 6.348], [6.756, 0.891, 6.276], [4.861, 9.972, 9.39], [1.916, 6.179, 11.504], [9.262, 2.182, 10.464], [10.487, 1.061, 17.575], [9.312, 0.175, 6.114], [4.778, 4.732, 13.418], [7.992, 5.001, 11.888], [1.186, 5.276, 12.578], [3.102, 7.544, 6.562], [9.126, 6.839, 13.643], [3.643, 2.335, 12.396], [9.943, 10.153, 12.967], [6.287, 9.322, 9.972], [1.357, 2.882, 15.557], [1.424, 0.21, 10.414], [10.148, 1.642, 9.228], [6.713, 5.564, 9.677], [5.021, 5.596, 17.261], [1.259, 4.335, 6.153], [4.125, 8.691, 8.697], [1.471, 5.831, 10.012], [7.865, 5.227, 7.369], [2.407, 1.551, 6.429], [1.316, 8.434, 14.553], [2.284, 8.37, 13.251], [0.943, 5.465, 8.576], [9.067, 4.085, 7.448], [7.763, 9.169, 9.363], [7.351, 9.597, 12.83], [0.387, 9.993, 7.978], [8.481, 6.285, 15.06], [0.442, 2.437, 16.862], [1.448, 0.438, 5.733], [8.358, 1.018, 11.205], [5.89, 2.34, 13.554], [7.754, 7.709, 8.667], [10.276, 2.716, 11.594], [8.077, 10.421, 8.433], [7.124, 4.317, 10.697], [4.394, 6.248, 12.872], [0.643, 8.482, 5.796], [5.111, 9.277, 6.357], [0.287, 9.986, 6.355], [4.492, 8.036, 7.24], [2.027, 2.975, 5.695], [0.948, 0.635, 8.98], [1.867, 4.512, 7.656], [0.679, 2.436, 14.16], [8.624, 10.175, 22.946], [1.103, 4.504, 15.658], [4.743, 10.168, 24.432], [3.528, 8.412, 18.756], [7.719, 10.136, 18.296], [1.481, 7.054, 17.344], [0.862, 0.886, 18.974], [2.206, 6.916, 19.304], [8.76, 6.43, 20.762], [0.288, 5.474, 17.185], [0.789, 1.413, 24.043], [9.906, 1.656, 20.376], [7.509, 1.426, 22.663], [1.366, 5.055, 18.863], [9.547, 6.791, 16.183], [6.041, 1.421, 24.056], [7.506, 4.97, 19.568], [3.381, 6.659, 22.952], [0.753, 3.019, 20.604], [1.934, 10.161, 24.47], [10.446, 10.337, 16.581], [4.743, 6.662, 24.434], [3.533, 6.621, 20.859], [1.936, 6.658, 24.47], [3.986, 1.288, 18.612], [7.189, 6.674, 24.484], [1.938, 3.159, 24.47], [9.201, 10.21, 20.852], [4.793, 4.918, 22.468], [0.792, 8.411, 24.047], [4.79, 1.416, 22.471], [0.79, 4.911, 24.046], [4.563, 4.863, 20.382], [3.731, 10.332, 20.761], [4.746, 3.17, 24.425], [6.465, 10.769, 19.847], [4.153, 1.076, 16.588], [9.892, 8.265, 20.373], [6.134, 6.2, 20.298], [2.564, 10.194, 19.071], [0.764, 6.666, 20.691], [10.474, 4.811, 20.379], [10.036, 1.425, 22.459], [3.68, 3.127, 20.869], [10.041, 8.42, 22.463], [4.794, 8.41, 22.474], [9.994, 10.174, 24.417], [6.04, 4.921, 24.058], [8.627, 6.674, 22.952], [4.789, 9.872, 15.373], [7.512, 8.422, 22.666], [7.189, 3.172, 24.478], [7.186, 10.172, 24.475], [6.071, 8.975, 18.017], [5.021, 1.598, 20.306], [8.697, 8.578, 18.836], [2.263, 1.411, 22.655], [9.995, 6.669, 24.425], [8.712, 3.354, 20.699], [8.625, 3.175, 22.947], [3.379, 10.162, 22.953], [9.336, 4.956, 18.59], [6.163, 8.599, 16.098], [3.439, 7.256, 13.825], [10.038, 4.923, 22.462], [2.267, 8.409, 22.662], [7.511, 4.928, 22.668], [2.263, 4.91, 22.657], [1.152, 8.803, 19.574], [9.997, 3.171, 24.419], [6.042, 8.418, 24.061], [3.379, 3.162, 22.948], [5.308, 8.388, 20.155], [2.856, 2.273, 15.697], [9.037, 1.307, 18.374], [6.001, 1.713, 16.614], [6.579, 5.323, 17.775], [2.884, 8.237, 16.191], [6.418, 3.478, 15.457], [6.058, 3.485, 19.914], [7.671, 7.236, 12.016], [2.692, 10.221, 17.069], [2.925, 9.85, 13.093], [9.961, 4.25, 13.219], [9.708, 9.072, 15.012], [7.102, 7.101, 15.166], [1.621, 1.22, 12.333], [4.802, 7.072, 16.56], [8.373, 4.663, 15.027], [4.709, 4.445, 16.213], [5.106, 0.137, 12.762], [5.672, 7.128, 12.545]]}, "notes_on_the_results": {"known_limit": "Where our DFT code holds a lanthanide's 4f shell in the core, it uses pslibrary's PAW files with an added f projector. That projector was set by agreement with VASP, so a repeat in VASP isn't wholly independent. "}, "run_times": ["melt and quench of 2 cells with the learned potential PET-MAD, 64 runs (164 atoms): 3,923 to 6,856 s each on 4 vCPUs (AMD EPYC).", "r²SCAN relaxation in VASP, 127 runs (164 atoms): 1,276 to 7,498 s each on 16 vCPUs (AMD EPYC, Intel Xeon).", "HSE06 single point in VASP, 4 runs (164 atoms): 1,474 to 2,266 s each on 16 vCPUs (AMD EPYC)."]}